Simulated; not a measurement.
{"formula": "K2Na4Be2O5", "space_group": "P4_2/mnm", "property": "point defect", "of": {"defect": "O vacancy", "site": ["O", "2a", 0, 0, 0]}, "method": {"name": "DD-RSH-CAM supercell at one k-point, with the atoms held where r²SCAN left them after a search in PBEsol, and corrected for its size", "program": "VASP 6.6.1, with our DFT code for the band gap and the permittivities, and pydefect 0.10.1 for the correction", "known_error": "Seven anion vacancies' levels were 0.2 eV from measured ones on average."}, "notes": ["In our tests on nine oxides of Zn, Cd or main-group metals, DD-RSH-CAM's gap was always wider than the measured one, by 0.7 eV on average. So this gap may be too wide, and levels may lie nearer one edge or both than is given.", "The remaining notes are on the crystal's structure and ground state.", "The gap in r²SCAN is typically 20 to 30% too narrow, by our tests."], "caution": "Some of these results are doubtful; see the notes after them.", "values": {"host_band_gap_eV": 6.62, "stable_charges": [2, 1, 0], "further_charges_may_be_stable": true, "transition_levels": [{"charges": "+2/+1", "above_valence_band_eV": 3.8, "below_conduction_band_eV": 2.83}, {"charges": "+1/0", "above_valence_band_eV": 4.83, "below_conduction_band_eV": 1.79}]}, "structure": {"cell": {"a": 5.923, "c": 9.948}, "sites": [["K", "4f", 0.32, 0.32, 0], ["Na", "4d", 0, 0.5, 0.25], ["Na", "4e", 0, 0, 0.2256], ["Be", "4g", 0.1873, 0.8127, 0], ["O", "2a", 0, 0, 0], ["O", "8j", 0.2257, 0.2257, 0.3619]], "relaxed_in": "r²SCAN", "starting_structure": "a calculated one from the Materials Project"}, "ground_state": {"method": "r²SCAN", "program": "our DFT code", "energy_above_hull_meV_per_atom": 0, "magnetic_order": "none"}, "notes_on_the_results": {"notes": ["Charges from +2 to 0 were calculated, in a supercell of 104 atoms whose images lie 11.8 Å apart. There, at one mean-value k-point, away from Γ, VASP relaxed eight defect structures with PBEsol, and then, with r²SCAN, the best at each charge that the defect held. A relaxation stops, often at its first step in the second functional, once it is predicted to gain under 4 meV more in the first or 8 meV in the second, and that gain is counted. One that runs out of steps may have up to 50 meV left. The size correction (after Kumagai and Oba) uses a static permittivity of 6.4 to 7.3 by axis. Of two sites it is on the one that is lowest at a charge of +2, by 0.04 eV in PBEsol. Its other charges were started only there, and on another site its levels may differ.", "VASP then ran DD-RSH-CAM on three of the defect's structures and on the perfect cell, with the atoms held. Those are the states that were stable in r²SCAN or might become so, and the hybrid hasn't tested any other charge. The valence-band top is the perfect cell's highest level, moved by r²SCAN's step from its k-point to the true top, and the gap of 6.6 eV is DD-RSH-CAM's by our DFT code. DD-RSH-CAM's share of exact exchange falls from 100% at short range to 38% at long range, which is the inverse of the crystal's electronic permittivity, and is half way between at 0.4 Å.", "As the Fermi level rises through the gap, the defect's charge goes from +2 to +1, then 0. (+2/+1) lies 3.80 eV above the valence-band top and 2.83 eV below the conduction-band bottom. (+1/0) lies 4.83 eV above the valence-band top and 1.79 eV below the conduction-band bottom. No negative state was found to be stable in the gap.", "Counting from the valence-band top, the study from r²SCAN's energies, in HSE06's gap of 4.1 eV, has (+2/+1) at 2.07 eV; (+1/0) at 3.14 eV. That puts (+2/+1) 2.08 eV and (+1/0) 1.01 eV below HSE06's conduction-band bottom.", "At a charge of +2, its 2 nearest Be (at first 1.57 Å away) move about 0.4 Å outwards. At a charge of +1, with one unpaired electron and 88% of the atoms' spin on two K, four O and two Be, its 2 nearest Be (at first 1.57 Å away) move about 0.2 Å outwards. At a charge of 0, its 2 nearest Be (at first 1.57 Å away) move about 0.1 Å outwards.", "No run was made at a negative charge, since the search stops where PBEsol shows no level of the defect's own for more electrons, so such a state isn't ruled out."]}, "run_times": {"this_property": ["Our DFT code, r²SCAN DFPT permittivity and Born charges with their ground state (26 atoms, 36 k-points, further k-points of its own for the field's response): 15 s on 16 vCPUs (AMD EPYC).", "Our DFT code, RPA@r²SCAN dielectric matrix at one q-point with its ground state (26 atoms, 2 k-points, 1,456 empty bands, 150 eV screening cutoff): 33 s on 16 vCPUs (AMD EPYC).", "Our DFT code, DD-RSH-CAM single point (26 atoms, 18 k-points): 57 s on 16 vCPUs (AMD EPYC).", "Our DFT code, DD-RSH-CAM's screened stand-in single point with band energies (26 atoms, 18 k-points, bands at 1 k-point): 47 s on 16 vCPUs (AMD EPYC).", "Our DFT code, r²SCAN single point (26 atoms, 36 k-points): 16 s on 4 vCPUs (Intel Xeon).", "Our DFT code, HSE06 single point with band energies (26 atoms, 18 k-points, bands at 1 k-point): 33 s on 16 vCPUs (AMD EPYC).", "Our DFT code, r²SCAN single point with band energies (26 atoms, 75 k-points, bands at 4 k-points): 12 s on 4 vCPUs (Intel Xeon).", "Our DFT code, r²SCAN DFPT Γ-point phonons, permittivity and Born charges with their ground state (26 atoms, 36 k-points, further k-points of its own for the field's response): 37 s on 16 vCPUs (AMD EPYC).", "pydefect, finite-size charge corrections, 9 runs: 2 to 3 s each on 4 vCPUs, summing to 22 s.", "Its runs, timed or not, include those on the perfect crystal, and the semilocal search for the defect's structures."]}}